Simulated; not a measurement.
{"formula": "KSb4F13", "space_group": "I-4", "property": "electronic permittivity and Born charges", "method": {"name": "HSE06 perturbation theory, with the ions held, on the structure from r²SCAN", "program": "dft", "known_error": "In our tests of HSE06 on 19 crystals without moments, the electronic permittivity was typically 2% from the measured one, and at worst 35% too low."}, "notes": ["The indices and the reflectance, at normal incidence, hold well below the gap and above the vibrations, and the polarisability is by Clausius and Mossotti's relation. A single permittivity is a mean over directions, and the single index and the reflectance follow from the mean electronic permittivity. The principal indices are listed lowest first, and the birefringence is their spread.", "Tensors have x along a and y in the plane of a and b, and a Born tensor is that of the atom at its site's listed position, with a row for each direction of the field. An element's sites are numbered in the structure's order.", "The structure's stability wasn't tested in HSE06.", "The values leave out spin–orbit coupling.", "The remaining notes are on the crystal's structure and ground state.", "The gap of a halide in r²SCAN is typically 25 to 35% too narrow, by our tests."], "values": {"electronic_permittivity": 2.51, "refractive_index": 1.58, "principal_refractive_indices": [1.582, 1.582, 1.588], "birefringence": 0.006, "reflectance_below_the_gap": 0.051, "electronic_polarisability_Å3_per_formula_unit": 23.2, "electronic_permittivity_tensor": [[2.5, 0, 0], [0, 2.5, 0], [0, 0, 2.52]], "born_charges_e": [{"site": "K", "mean": 1.33, "tensor": [[1.22, 0.06, 0], [-0.06, 1.22, 0], [0, 0, 1.54]]}, {"site": "Sb", "mean": 3.6, "tensor": [[3.19, -0.05, -0.08], [-0.06, 4.14, -0.1], [-0.18, -0.11, 3.48]]}, {"site": "F1", "mean": -1.61, "tensor": [[-1.47, -0.16, 0], [0.16, -1.47, 0], [0, 0, -1.9]]}, {"site": "F2", "mean": -1.23, "tensor": [[-1.3, -0.6, -0.05], [-0.85, -1.47, -0.41], [-0.23, -0.39, -0.92]]}, {"site": "F3", "mean": -1.22, "tensor": [[-1.23, -0.62, -0.35], [-0.33, -1.21, -0.43], [-0.31, -0.6, -1.21]]}, {"site": "F4", "mean": -1.09, "tensor": [[-1.07, -0.25, 0.38], [-0.32, -0.94, 0.1], [0.62, 0.12, -1.26]]}]}, "structure": {"cell": {"a": 9.551, "c": 6.371}, "sites": [["K", "2a", 0, 0, 0], ["Sb", "8g", 0.0241, 0.2979, 0.497], ["F", "2c", 0, 0.5, 0.25], ["F", "8g", 0.0709, 0.8501, 0.6633], ["F", "8g", 0.0846, 0.3675, 0.9032], ["F", "8g", 0.0959, 0.7701, 0.2713]], "relaxed_in": "r²SCAN", "starting_structure": "a calculated one from the Materials Project"}, "ground_state": {"method": "r²SCAN", "program": "dft", "energy_above_hull_meV_per_atom": 0, "magnetic_order": "none"}, "run_times": {"this_property": ["HSE06 single point (18 atoms, 3×3×3 k-mesh): 23 s on 16 vCPUs (AMD EPYC).", "HSE06 DFPT permittivity and Born charges with their ground state (18 atoms, 3×3×3 k-mesh, further k-points of its own for the field's response): 53 s on 32 vCPUs (AMD EPYC).", "Together these used 34 vCPU-minutes."]}}